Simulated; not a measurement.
{"formula": "LaRuBN", "space_group": "P4/nmm", "property": "surface energy and work function", "of": {"face": "(1 0 0)", "termination": "LaRuBN, with LaRuBN at 1.89 Å beneath it as cut"}, "method": {"name": "r²SCAN on a slab", "program": "dft", "known_error": "In our r²SCAN tests on four faces of Fe and Ni, work functions were 0.25 to 1.0 eV too low, and Fe's mean surface energy matched measurement; other magnets' are untested."}, "notes": ["The slab was started in the crystal's magnetic order, and no other was tried at the face.", "The surface stress is rough: in our test on one face of a metal, it went from 0.8 to 1.9 N/m with the mesh and the thickness.", "The cut breaks 13.5 La–La (3.77 to 3.78 Å), 13.5 La–N (2.67 Å), 6.7 La–Ru (3.21 Å), 6.7 Ru–B (2.27 Å) and 6.7 Ru–Ru (2.67 Å) bonds per nm², besides 13.5 La–B (2.99 Å) contacts, for the two new faces together.", "The slab is bare and stoichiometric. A learned potential (PET-OMat) chose its cut and starting positions, from which r²SCAN relaxed it. A reconstruction may have been missed, and no other thickness was tried."], "caution": "The crystal's structure or ground state is in some doubt; see the notes after the results.", "values": {"surface_energy_J_per_m2": 1.84, "work_function_eV": 3.13, "tensile_surface_stress_averaged_over_directions_N_per_m": 2.1, "outer_atoms_move_out_from_slab_middle_A": {"La": -0.07, "Ru": -0.01, "B": -0.14, "N": -0.17}}, "structure": {"origin_choice": 2, "cell": {"a": 3.774, "c": 7.87}, "sites": [["La", "2c", 0.25, 0.25, 0.3297], ["Ru", "2a", 0.75, 0.25, 0], ["B", "2c", 0.25, 0.25, 0.8407], ["N", "2c", 0.25, 0.25, 0.6534]], "relaxed_in": "r²SCAN", "starting_structure": "a calculated one, made by putting other elements into a structure from the Materials Project or the Crystallography Open Database and relaxing it with the learned potential PET-OMat", "slab": {"atoms": 48, "thickness_A": 11.3, "surface_cell": {"a": 3.77, "b": 15.74, "gamma": 90.0}}}, "ground_state": {"method": "r²SCAN", "program": "dft", "energy_above_hull_meV_per_atom": 15, "magnetic_order": "antiferromagnetic", "kind_of_order_is_decided_in_this_method": false}, "notes_on_the_results": {"notes": ["The remaining notes are on the crystal's structure and ground state.", "The magnetic order is undecided, since the lowest states are too close to rank with confidence. Only some starts reach its moments, and DFT often gives such a metal moments that the real one lacks, so this one's may not be real."]}, "run_times": {"this_property": ["The learned potential PET-OMat, first guess at the structure, which DFT may not use (16 atoms): 7 s on 4 vCPUs (AMD EPYC).", "The learned potential PET-OMat, screening and relaxations of candidate slabs, 4 runs: from 43 s (at most 96 atoms, 1 face) to 3.0 min (at most 96 atoms, 10 faces) on 16 vCPUs, summing to 6.5 min.", "r²SCAN relaxation in a fixed cell, 7 runs (spin-polarised, cell with vacuum): from 19 s (16 atoms, 100 k-points, 5 steps) to 7.5 min (64 atoms, 21 k-points, 7 steps) on 16 vCPUs, summing to 28 min.", "r²SCAN single point (16 atoms, 225 k-points, cell with vacuum): 50 s on 4 vCPUs (Intel Xeon).", "r²SCAN single point, 12 runs: from 16 s (16 atoms, 1,125 k-points, spin-polarised) to 5.0 min (64 atoms, 44 k-points, spin-polarised, cell with vacuum) on 16 vCPUs, summing to 19 min.", "Together these used 14 vCPU-hours.", "These runs were for 5 cuts of its faces together."]}}